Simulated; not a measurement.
{"formula": "Sr2Ir3O8", "space_group": "C2/m", "property": "altermagnetism and spin splitting", "method": {"name": "r²SCAN", "program": "dft", "known_error": "Its classing of a given order agreed with a second analysis for all 137 antiferromagnets in our tests, so it is as sure as the calculated order and structure."}, "notes": ["These values belong to the calculated collinear order, which may well not be the real one, and another order would have others.", "The values leave out spin–orbit coupling.", "The remaining notes are on the crystal's structure and ground state.", "The ground state's two gaps alone don't show whether spin–orbit coupling has inverted the bands.", "The magnetic orders were compared without spin–orbit coupling, which is strong on Ir, and can change which is lowest.", "r²SCAN can choose the wrong magnetic order, or give one to a crystal that really has none."], "caution": "The crystal's structure or ground state is in some doubt; see the notes after the results.", "structure": {"cell": {"a": 11.358, "b": 6.361, "c": 5.391, "beta": 110.76}, "sites": [["Sr", "4i", 0.2801, 0, 0.8325], ["Ir", "2a", 0, 0, 0], ["Ir", "4h", 0, 0.2546, 0.5], ["O", "4i", 0.0918, 0, 0.4088], ["O", "4i", 0.4013, 0, 0.5409], ["O", "8j", 0.097, 0.2189, 0.8868]], "relaxed_in": "r²SCAN", "starting_structure": "a calculated one from the Alexandria database"}, "values": {"is_altermagnet": false, "largest_spin_moment_within_a_sphere_μB": 0.4}, "ground_state": {"method": "r²SCAN", "program": "dft", "energy_above_hull_meV_per_atom": 27, "magnetic_order": "antiferromagnetic"}, "notes_on_the_results": {"notes": ["In the calculated order, spins are parallel out to 3.12 Å, and opposed in half of the Ir1–Ir2 pairs at 3.14 Å and in all of the Ir2–Ir2 pairs at 3.24 Å. An element's sites are numbered as they come in the structure. The real crystal's pattern can be another.", "It isn't an altermagnet, since a translation takes one spin's atoms to the other's, which makes the two spins' bands the same at every k-point. None of the orders that were searched is one.", "The remaining notes are on the crystal's structure and ground state.", "In its magnetic order, a distortion strains the crystal by up to 0.9% and shifts atoms by up to 0.04 Å, which is averaged out in the structure that is given.", "Without a U, the gap in r²SCAN of a compound with moments on an open d shell can be several times too narrow."]}}